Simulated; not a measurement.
{"material": "a (100) superlattice of anatase TiO₂ and GeO₂, with 1 and 1 planes of cations in turn, stress-free", "wanted": "its permittivity, soft modes and gap, as a capacitor's dielectric", "series": ["a (100) superlattice of anatase TiO₂ and another oxide, with 1 and 1 planes of cations in turn, stress-free: that oxide changes", "a (hkl) superlattice of anatase TiO₂ and GeO₂, with 1 and 1 planes of cations in turn, stress-free: the layers' plane changes", "a (100) superlattice of anatase TiO₂ and GeO₂, stress-free: the number of planes of each changes"], "method": "Plane-wave PAW DFT in VASP 6.6.1 (a patched build, r10), at 0 K and without spin, in a neutral periodic cell, Ti₄Ge₄O₁₆. It has a cutoff of 600 eV, mostly the GW potentials, a correction for Pulay stress, and 8 k-points, moved a quarter of a step off Γ. The learned potential PET-MAD searched for distortions from 34 shaken starts, and PBEsol relaxed its lowest minimum. Each functional relaxed the atoms and the lattice itself, and went on downhill wherever a vibration at Γ was unstable, alone or with a strain, whose stiffness was taken from the learned potential. So only distortions with this cell's period were tried. Force constants are by central differences: along all 69 directions in PBEsol, and along the soft and polar ones (13 in r²SCAN+rVV10 and 12 in the LDA) in the others, with PBEsol's between the rest. Optical permittivities and Born charges are by perturbation theory, which VASP doesn't have for meta-GGAs. So each permittivity that is labelled r²SCAN+rVV10 has that functional's structure and forces, but PBEsol's optical part and Born charges on that structure. For fields of 1 MV/cm, the atoms are relaxed at fixed strain under the field's forces on their zero-field Born charges, with the symmetry that the field leaves. Gaps are on a finer mesh through Γ. A hybrid's is for the r²SCAN+rVV10 structure, as PBEsol's gap there plus the hybrid's change from it on a coarse mesh. The dielectric-dependent hybrid is PBE0 with its share of exact exchange set to 1 over PBEsol's mean optical permittivity there. In r²SCAN+rVV10 the force on an atom of Ge has a numerical ripple as it crosses the real-space grid. That was measured by sliding the whole crystal rigidly, at one k-point, and taken off the force constants, though some of it remains in the structure and in the values in a field. ", "definitions": "Permittivities are relative and at fixed strain, for one domain with classical ions at 0 K, and have no part from moving walls, hopping defects or carriers. a, b and c are the conventional axes of the ideal anatase structure, as this cell deforms them. Where it shears them, values along a, b and c are along the three perpendicular directions that lie nearest to them. A mean is a third of the trace. A numerical range is for every force constant being 0.1 eV/Å² stiffer or softer, and a permittivity is given as over a value where a direction that carries a dipole is too flat to resolve. The permittivity between two fields is the change in electric displacement over the change in field, each applied to the relaxed cell. An axis's soft mode is the lowest transverse vibration that gives at least a tenth of the ions' permittivity along it, or else the one that gives most. Where several give about a tenth, a slight change in the forces can change which that is. A negative frequency is an imaginary one. A polar distortion is one that allows a polarisation which the ions on their ideal sites wouldn't, and may be only a dopant's off-centring. Shifts are from the nearest ideal sites, less the anions' mean shift. Their polarisation has no part from the electrons, and includes that of the atoms that move around a dopant or vacancy, which isn't ferroelectricity. Space groups hold within 0.012 Å, and coordinations are Hoppe's effective ones. A cell's framework is the bonds of the cations on Ti's sites, up to 1.3 times each one's mean length. The cell counts as its phase while it keeps most of the ideal framework's bonds, gains few others, and keeps roughly its shape, so it may be tilted, distorted, or rebuilt around a dopant.", "known_errors": ["Against measurements, where the first method is judged by marks that were set beforehand. In these checks alone, a cell with any polar distortion counts as having a 1/ε of 0, since none of the measured crystals is ferroelectric.", "1/ε of rutile, anatase, SnO₂ and GeO₂ at room temperature, in r²SCAN+rVV10, PBEsol and the LDA: 7 values are off by a mean 27%, 31% and 21%, or with signs −23%, −31% and −19% (mark 20%). That misses.", "1/ε of rutile, titanates and BaZrO₃ under 50 K, in r²SCAN+rVV10, PBEsol and the LDA: 6 values are off by a mean 32%, 49% and 31%, or with signs −27%, −49% and −2.7% (mark 20%). That misses.", "1/ε between undoped oxides or their axes, in r²SCAN+rVV10, PBEsol and the LDA: 20 changes are off by 23%, 24% and 26% of their mean size (mark 50%); the sign is right in 20, 20 and 20 of 20 (mark 80%). That passes. Scored again afterwards, with each polar cell's own permittivity: 20 changes are off by 24%, 26% and 26% of their mean size; the sign is right in 20, 19 and 20 of 20.", "SrTiO₃'s permittivity between ±1 MV/cm at room temperature, from a fit that is probably extrapolated, and which of two directions in rutile a field lowers more, in r²SCAN+rVV10, PBEsol and the LDA: 1 value is off by 39%, 54% and 17%, or with signs 39%, 54% and 17% (mark 30%); the sign is right in 1, 1 and 1 of 1 (mark 100%). That misses.", "Undoped oxides' soft modes at room temperature, in r²SCAN+rVV10, PBEsol and the LDA: 11 values are off by a mean 17%, 27% and 15%, or with signs −14%, −27% and −9% (mark 15%). That misses.", "Undoped oxides' lattice constants at room temperature, in r²SCAN+rVV10, PBEsol and the LDA: 12 values are off by a mean 0.2%, 0.3% and 1.2%, or with signs −0.2%, −0.3% and −1.2% (mark 0.5%). That passes.", "Undoped oxides' optical permittivity, which for the first method is PBEsol's on its structure, in r²SCAN+rVV10, PBEsol and the LDA: 7 values are off by a mean 15%, 16% and 15%, or with signs 15%, 16% and 15% (mark 10%). That misses.", "Undoped oxides' gaps, mostly optical ones, in HSE06, the dielectric-dependent hybrid, r²SCAN+rVV10, PBEsol and the LDA: 18 values are off by a mean 8%, 6%, 29%, 42% and 40%, or with signs −2.6%, 3.0%, −29%, −42% and −40% (mark 10%); 11 changes are off by 38%, 20%, 38%, 48% and 43% of their mean size (mark 50%); the sign is right in 10, 11, 10, 9 and 10 of 11 (mark 80%). That passes.", "No superlattice has a check against measurements.", "A ferroelectric cell's permittivity is that of one frozen domain. So a dopant or strain that makes it more polar can lower it here, and yet raise it at room temperature, by bringing the Curie point nearer. No such permittivity has a check against measurements.", "A finer k-mesh moved a soft mode's force constant by up to 0.1 eV/Å² in rutile, anatase and SrTiO₃, which is about 3% of a permittivity of 100, and 30% of one of 1,000. Equivalent axes can differ by as much. Four cases were repeated whole on finer meshes, which moved their gaps by under 1%.", "In the first 63 repeats in Quantum ESPRESSO, with other potentials, PBEsol's 1/ε differed by a median 3%. Soft crystals differed more: KTaO₃'s permittivity was about 330 here and 2,500 there, and BaO's 109 and 75.", "The learned potential slightly favours polar forms. Of the first 135 cells that were searched again from another seed, two ended lower, by 1 and 4 meV per formula unit. "], "static_permittivity_normal_to_the_layers": {"r²SCAN+rVV10": 20.0, "PBEsol": 20.7, "LDA": 18.4}, "static_permittivity_along_a_b_c": {"r²SCAN+rVV10": [20.0, 27.0, 12.8], "PBEsol": [20.7, 28.1, 13.2], "LDA": [18.4, 23.0, 12.7]}, "mean_static_permittivity": {"r²SCAN+rVV10": 19.9, "PBEsol": 20.7, "LDA": 18.0}, "optical_permittivity_along_a_b_c": {"PBEsol on the r²SCAN+rVV10 structure": [5.34, 5.4, 5.14], "PBEsol": [5.37, 5.37, 5.17], "LDA": [5.32, 5.31, 5.1]}, "normal to the layers": {"static_permittivity's_numerical_range": {"r²SCAN+rVV10": [19.9, 20.1], "PBEsol": [20.6, 20.8], "LDA": [18.3, 18.5]}, "permittivity_between_fields_of_±1_MV_per_cm": {"r²SCAN+rVV10": 19.9, "PBEsol": 20.7, "LDA": 18.4}, "polarisation_gained_in_each_field_uC_per_cm2": {"r²SCAN+rVV10": [1.68, 1.68], "PBEsol": [1.74, 1.74], "LDA": [1.54, 1.54]}, "energy_stored_in_each_field_J_per_cm3": {"r²SCAN+rVV10": [0.84, 0.84], "PBEsol": [0.87, 0.87], "LDA": [0.77, 0.77]}}, "soft_mode_along_a_b_c_per_cm": {"r²SCAN+rVV10": [288, 307, 459], "PBEsol": [282, 293, 450], "LDA": [299, 310, 466]}, "its_share_of_the_ions'_permittivity": {"r²SCAN+rVV10": [0.41, 0.53, 0.98], "PBEsol": [0.39, 0.56, 0.98], "LDA": [0.24, 0.48, 0.97]}, "the_cell's_lowest_and_highest_optical_vibration_per_cm": {"PBEsol": [69, 812]}, "gap_eV": {"r²SCAN+rVV10": 2.52, "PBEsol": 2.2, "LDA": 2.33, "HSE06": 3.79, "dielectric-dependent hybrid": 3.93}, "dielectric-dependent_hybrid's_share_of_exact_exchange": 0.189, "space_group": {"r²SCAN+rVV10": "P2_1/m", "PBEsol": "P2_1/m", "LDA": "P2_1/m"}, "a_b_c_A": {"r²SCAN+rVV10": [3.694, 3.735, 9.471], "PBEsol": [3.692, 3.739, 9.543], "LDA": [3.661, 3.696, 9.483]}, "angles_deg": {"r²SCAN+rVV10": [90.0, 89.8, 90.0], "PBEsol": [90.0, 90.9, 90.0], "LDA": [90.0, 91.6, 90.0]}, "volume_per_formula_unit_A3": {"r²SCAN+rVV10": 32.66, "PBEsol": 32.93, "LDA": 32.07}, "mean_polar_shift_of_Ti_along_a_b_c_A": {"r²SCAN+rVV10": [0.0, 0.0, 0.0], "PBEsol": [0.0, 0.0, 0.0], "LDA": [0.0, 0.0, 0.0]}, "what_explains_them_in_r²SCAN+rVV10": {"by_element": {"Ge": {"mean_bond_A": 1.891, "shortest_bond_A": 1.871, "coordination": 6.0, "largest_shift_A": 0.07, "mean_PBEsol_born_charge_along_a_b_c_e": [4.21, 4.26, 4.65]}, "Ti": {"mean_bond_A": 1.94, "shortest_bond_A": 1.914, "coordination": 5.9, "largest_shift_A": 0.04, "mean_PBEsol_born_charge_along_a_b_c_e": [6.0, 6.37, 4.7]}, "O": {"largest_shift_A": 0.15, "mean_PBEsol_born_charge_along_a_b_c_e": [-2.55, -2.66, -2.34]}}, "framework's_bonds": {"ideal": 48, "lost": 0, "new": 0}, "valence_edge": {"over_the_mean_potential_at_the_oxygen_cores_eV": 122.61, "elements'_shares": {"O": 0.97}}, "conduction_edge": {"over_the_mean_potential_at_the_oxygen_cores_eV": 125.13, "elements'_shares": {"Ti": 0.98}}}, "changes": {"from": "anatase TiO₂, stress-free", "1000 over the mean static permittivity": {"r²SCAN+rVV10": 29.2, "PBEsol": 29.1, "LDA": 33.0, "methods_agree_on_the_sign": "yes"}, "the gap, in eV": {"r²SCAN+rVV10": -0.03, "PBEsol": 0.06, "LDA": 0.22, "HSE06": 0.1, "dielectric-dependent hybrid": 0.43, "methods_agree_on_the_sign": "no"}}, "r²SCAN+rVV10_structure": {"cell_A": [[3.694, 3.735, 0.007], [3.694, -3.735, 0.007], [-0.02, 0.0, -9.471]], "fractional_positions": {"Ge": "0.0005 0.5005 0.4928; 0.5005 0.0005 0.4928; 0.2495 0.2495 0.2572; 0.7495 0.7495 0.2572", "Ti": "0.9982 0.9982 0.0038; 0.2518 0.7518 0.7462; 0.7518 0.2518 0.7462; 0.4982 0.4982 0.0038", "O": "0.9996 0.4996 0.2952; 0.0017 0.5017 0.6926; 0.0040 0.0040 0.7933; 0.4996 0.9996 0.2952; 0.2483 0.2483 0.0574; 0.2504 0.2504 0.4548; 0.5017 0.0017 0.6926; 0.9992 0.9992 0.2148; 0.2508 0.7508 0.5352; 0.2460 0.7460 0.9567; 0.5040 0.5040 0.7933; 0.7508 0.2508 0.5352; 0.7483 0.7483 0.0574; 0.7504 0.7504 0.4548; 0.7460 0.2460 0.9567; 0.4992 0.4992 0.2148"}}, "run_times": ["a search with the learned potential PET-MAD, 3 runs (24 atoms): 45 to 94 s each on 16 vCPUs (AMD EPYC).", "PBEsol relaxation in VASP, 6 runs (24 atoms): 164 to 216 s each on 16 vCPUs (AMD EPYC, Intel Xeon).", "PBEsol forces on displaced atoms in VASP, 4 runs (24 atoms): 558 to 830 s each on 16 vCPUs (AMD EPYC).", "r²SCAN+rVV10 relaxation in VASP, 7 runs (24 atoms): 640 to 1,412 s each on 16 vCPUs (AMD EPYC, Intel Xeon).", "PBEsol permittivity and Born charges by perturbation theory in VASP, 4 runs (24 atoms): 553 to 937 s each on 16 vCPUs (AMD EPYC, Intel Xeon).", "r²SCAN+rVV10 forces on displaced atoms in VASP, 6 runs (24 atoms): 676 to 1,075 s each on 16 vCPUs (AMD EPYC).", "r²SCAN+rVV10 forces on a crystal that slides across the grid in VASP, 4 runs (24 atoms): 154 to 406 s each on 16 vCPUs (AMD EPYC, Intel Xeon).", "r²SCAN+rVV10 relaxation under constant forces in VASP (24 atoms): 695 s on 16 vCPUs (Intel Xeon).", "r²SCAN+rVV10 levels on a fine mesh in VASP (24 atoms): 467 s on 16 vCPUs (AMD EPYC).", "PBEsol relaxation under constant forces in VASP (24 atoms): 166 s on 16 vCPUs (AMD EPYC).", "PBEsol levels on a fine mesh in VASP, 4 runs (24 atoms): 126 to 354 s each on 16 vCPUs (AMD EPYC, Intel Xeon).", "LDA relaxation in VASP, 3 runs (24 atoms): 190 to 311 s each on 16 vCPUs (AMD EPYC, Intel Xeon).", "LDA forces on displaced atoms in VASP, 3 runs (24 atoms): 302 to 407 s each on 16 vCPUs (AMD EPYC).", "LDA permittivity and Born charges by perturbation theory in VASP (24 atoms): 524 s on 16 vCPUs (Intel Xeon).", "LDA relaxation under constant forces in VASP (24 atoms): 134 s on 16 vCPUs (AMD EPYC).", "LDA levels on a fine mesh in VASP (24 atoms): 222 s on 16 vCPUs (AMD EPYC).", "HSE06 single point in VASP, 3 runs (24 atoms): 485 to 665 s each on 32 vCPUs (AMD EPYC, Intel Xeon).", "dielectric-dependent hybrid single point in VASP (24 atoms): 746 s on 32 vCPUs (AMD EPYC)."]}